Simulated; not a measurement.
{"formula": "ZrSi2", "space_group": "P6_222", "property": "plasma frequency and Fermi velocity", "method": {"name": "r²SCAN", "program": "The DFT code and BoltzTraP2 26.3.1", "known_error": "In our tests on 28 metals, its plasma frequencies missed the measured ones by 13% in the median and were mostly too high, most of all in the magnets Fe and FeSn, at 1.7 and 2.6 times the measured."}, "notes": ["BoltzTraP2 interpolated the bands from 126 irreducible k-points. The sums over the Fermi surface are at 300 K, without spin–orbit coupling. The plasma frequency is Drude's, unscreened. All electrons are taken to have one mean free path λ, which isn't calculated. Correlations that make electrons heavier are left out."], "values": {"plasma_frequency_eV": 4.78, "rms_fermi_velocity_1e5_m_per_s": 6.1, "resistivity_times_mean_free_path_1e-16_ohm_m2": 13.6, "lowest_plasma_frequency_eV": 4.16, "highest_plasma_frequency_eV": 5.06, "resistivity_times_mean_free_path_along_best_axis_1e-16_ohm_m2": 12.1, "resistivity_times_mean_free_path_along_worst_axis_1e-16_ohm_m2": 17.9}, "structure": {"cell": {"a": 5.003, "c": 6.902}, "sites": [["Zr", "3c", 0.5, 0, 0], ["Si", "6i", 0.1567, 0.3134, 0]], "relaxed_in": "r²SCAN", "starting_structure": "a calculated one from the Alexandria database"}, "ground_state": {"method": "r²SCAN", "program": "dft", "energy_above_hull_meV_per_atom": 169, "magnetic_order": "none"}, "notes_on_the_results": {"notes": ["The plasma frequency is 5.06 eV in the ab plane and 4.16 along c, with a root mean square of 4.78. On their own k-mesh, these sums have 0.39 states per eV and atom at the Fermi level.", "The resistivity times λ is 12.1 × 10⁻¹⁶ Ω m² in the ab plane and 17.9 along c, with a harmonic mean of 13.6.", "The remaining notes are on the crystal's structure and ground state.", "The crystal lies 169 meV per atom above another structure of this formula, a measured one (COD 1532424) in space group Cmcm."]}, "run_times": {"this_property": ["r²SCAN single point with band energies, 2 runs (9 atoms, 384 k-points): 14 s (bands at 126 k-points) and 16 s (bands at 48 k-points) on 4 vCPUs (AMD EPYC).", "r²SCAN single point with band energies (9 atoms, 384 k-points, bands at 320 k-points): 12 s on 16 vCPUs (AMD EPYC).", "BoltzTraP2, band interpolation and Boltzmann transport, 2 runs (9 atoms, 4 bands): 8 s (48 irreducible k-points) and 9 s (126 irreducible k-points) on 4 vCPUs (AMD EPYC).", "Together these used 6.3 vCPU-minutes."]}}